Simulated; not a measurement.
{"formula": "Cd2BrCl3", "space_group": "Pm", "property": "refractive index and optical absorption", "method": {"name": "r²SCAN+rVV10 by independent particles, moved to HSE06's gap, without excitons, local fields, phonons or spin–orbit coupling", "program": "dft", "known_error": "In our tests on 54 crystals with direct gaps over 1.2 eV, it missed the refractive index measured below the gap by 3% on average, while Abbe numbers were about a quarter too high, and absorption near the edge was often only half the measured."}, "notes": ["Local fields would lower the index and the absorption most for light polarised perpendicular to its layers. In our tests on four layered semiconductors, that index less the one within the layers was 0.2 to 0.6 too high, so a large birefringence may be half the real one, and a small one many times too small or of the wrong sign.", "The onsets rest on HSE06's gap, which is too narrow in such halides, and leave out excitons, which lower a real edge and so take back part of that error. In our tests on five, that gap lay from 1.5 eV under the measured edge of absorption to 0.3 above it.", "The remaining notes are on the crystal's structure and ground state.", "The gap of a halide in r²SCAN+rVV10 is typically 25 to 35% too narrow, by our tests."], "caution": "Some of these results are doubtful; see the notes after them.", "values": {"refractive_index_at_long_wavelengths": 1.88, "electronic_permittivity": 3.55, "refractive_index_at_589_nm": 1.92, "refractive_index_at_589_nm_by_polarisation": {"perpendicular to the bc plane": 1.9, "along c": 1.93, "along b": 1.94}, "birefringence_at_long_wavelengths": 0.037, "birefringence_at_589_nm": 0.04, "abbe_number": 33, "onset_of_direct_absorption_at_1_per_μm_eV": 4.64, "onset_above_band_gap_eV": 0.26, "onset_of_direct_absorption_at_10_per_μm_eV": 5.51, "direct_absorption_at_589_nm_per_μm": 0, "efficiency_of_an_ideal_solar_cell_0.5_μm_thick_by_direct_absorption_percent": 0.0}, "structure": {"cell": {"a": 6.372, "b": 3.873, "c": 6.694, "beta": 110.38}, "sites": [["Cd", "1a", 0, 0, 0], ["Cd", "1b", 0.0025, 0.5, 0.5037], ["Br", "1a", 0.7337, 0, 0.2466], ["Cl", "1a", 0.2407, 0, 0.7476], ["Cl", "1b", 0.2383, 0.5, 0.2473], ["Cl", "1b", 0.7617, 0.5, 0.7557]], "relaxed_in": "r²SCAN+rVV10", "starting_structure": "a calculated one from the Open Quantum Materials Database"}, "ground_state": {"method": "r²SCAN+rVV10", "program": "dft", "energy_above_hull_meV_per_atom": 3, "magnetic_order": "none"}, "notes_on_the_results": {"notes": ["Every transition is moved up by 0.69 eV, which makes the least direct gap 4.39 eV, as in HSE06. That is also its band gap.", "The transition across r²SCAN+rVV10's least direct gap, at Γ, is weak: its Kane energy 2|p|²/m is 0.53 eV, as a mean over polarisations. The first transition at that point whose mean Kane energy is 1 eV or more lies 0.58 eV higher.", "Some polarisation reaches 1 per μm at 4.54 eV, and at 4.80 eV all of them do, a spread of 0.26 eV. The first polarisation lies along a and the last at 6° from c, 77° apart.", "Up to 11 eV, the mean ε₂, smoothed by 0.1 eV, has peaks of 5.4 at 7.5 eV and 6.2 at 8.7 eV.", "Spin–orbit coupling, which is left out, narrows the band gap by 0.09 eV, and may move the onsets by as much."]}, "run_times": {"this_property": ["HSE06 single point with band energies (6 atoms, 45 k-points, bands at 8 k-points): 12 s on 16 vCPUs (AMD EPYC).", "r²SCAN+rVV10 single point with independent-particle optics (6 atoms, 120 k-points, 63 bands, k·p interpolation between the k-points): 55 s on 4 vCPUs (Intel Xeon).", "r²SCAN+rVV10 single point with independent-particle optics (6 atoms, 120 k-points, 1 k-point for the optics, 15 empty bands): 23 s on 4 vCPUs (Intel Xeon).", "Together these used 8.4 vCPU-minutes."]}}